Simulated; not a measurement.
{"formula": "ZnGa11", "space_group": "P6/mmm", "property": "Bader charges", "method": {"name": "r²SCAN, with Bader's analysis of the density", "program": "our DFT code", "known_error": "In our tests on over 100 crystals, our DFT code's and VASP's mean charges of an element differed by 0.01 e in the median, and by about 0.3 e at most, in perchlorates, where our DFT code's match a calculation with all the electrons."}, "notes": ["Sites are numbered by element in the order of the structure's list, and are given only where an element's atoms differ by 0.05 e or more.", "A Bader charge is not an oxidation state: in a salt it's usually smaller, and in an alloy it also counts how the atoms share the space.", "Our own script averages the atoms' charges, and gives any maximum of the density on a bond between two like atoms of a non-metal or metalloid to those atoms.", "Electrons between the atoms, as in an electride, count as an atom's unless the density has a maximum there."], "values": {"mean_charges_e": {"Zn": 0.1, "Ga": -0.01}, "charges_of_unlike_sites_e": {"Ga1": -0.04, "Ga2": 0.03, "Ga3": -0.02}, "mean_basin_volumes_Å3": {"Zn": 16.8, "Ga": 18.0}}, "structure": {"cell": {"a": 9.425, "c": 2.786}, "sites": [["Zn", "1a", 0, 0, 0], ["Ga", "2c", "1/3", "2/3", 0], ["Ga", "3f", 0.5, 0, 0], ["Ga", "6m", 0.1674, 0.3348, 0.5]], "relaxed_in": "r²SCAN", "starting_structure": "a calculated one from the Alexandria database"}, "ground_state": {"method": "r²SCAN", "program": "our DFT code", "energy_above_hull_meV_per_atom": 162, "magnetic_order": "none"}, "run_times": {"this_property": ["Our DFT code, r²SCAN single point with Bader charges (12 atoms, 459 k-points): 30 s on 4 vCPUs (AMD EPYC)."]}}